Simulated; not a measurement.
{"formula": "TbNiSb", "space_group": "F-43m", "property": "surface energy and band edges", "of": {"face": "(1 1 1)", "terminations": ["Sb, with Ni at 0.91 Å beneath it as cut", "Tb, with Ni at 0.91 Å beneath it as cut"]}, "method": {"name": "r²SCAN on a slab, with HSE06 for the band edges that are marked so", "program": "our DFT code", "known_error": "In our tests on ten faces, ionisation energies were on average 0.4 eV off in HSE06 and 0.8 in r²SCAN, and up to 1.1 and 1.7 too low (MgO), and seven faces' affinities 0.3 and 0.4 eV off on average, and up to 0.9 and 1.2; the surface energy is untested."}, "notes": ["The slab has no spin, so any moment that Ni would take up at the face is left out.", "The band edges given are the crystal's own.", "The surface stress is rough: in our test on one face of a metal, it went from 0.8 to 1.9 N/m with the mesh and the thickness.", "The cut breaks 17.3 Tb–Sb (3.17 Å), 5.8 Ni–Sb (2.74 Å) and 5.8 Tb–Ni (2.74 Å) bonds per nm², for the two new faces together.", "The slab's two sides differ, so its energy and stress are their means, and any pair of numbers is in the order of the terminations.", "The band edges leave out the 4f levels of Tb, which may really lie in the gap and set the ionisation energy or the affinity.", "The slab is bare and stoichiometric. A learned potential (PET-OMat) chose its cut and starting positions, from which r²SCAN relaxed it, with its middle held. A reconstruction may have been missed.", "The values leave out spin–orbit coupling.", "The remaining notes are on the crystal's structure and ground state.", "Tb is calculated as trivalent, with its 4f electrons held in the core, so their moment and levels are left out. Its PAW file is pslibrary's, regenerated with an added f projector that was set by agreement with VASP.", "The ground state's values with spin–orbit coupling are our DFT code's without it, plus the changes that VASP finds in r²SCAN, since our DFT code can't add it with our PAW files that hold 4f electrons in the core."], "caution": "Some of these results are doubtful; see the notes after them.", "values": {"mean_surface_energy_J_per_m2": 1.67, "ionisation_energy_eV": [5.11, 3.04], "electron_affinity_eV": [4.68, 2.61], "ionisation_energy_hse06_eV": [5.13, 3.17], "electron_affinity_hse06_eV": [4.66, 2.71], "work_function_eV": [5.06, 3.0], "mean_tensile_surface_stress_averaged_over_directions_N_per_m": 1.3, "outer_atoms_move_out_from_slab_middle_A": [{"Sb": -0.17}, {"Tb": 0.04}]}, "structure": {"cell": {"a": 6.333}, "sites": [["Tb", "4a", 0, 0, 0], ["Ni", "4c", 0.25, 0.25, 0.25], ["Sb", "4b", 0.5, 0.5, 0.5]], "relaxed_in": "r²SCAN", "starting_structure": "a measured one from the Crystallography Open Database", "slab": {"atoms": 18, "thickness_A": 21.9, "surface_cell": {"a": 4.48, "b": 4.48, "gamma": 120.0}}}, "ground_state": {"method": "r²SCAN", "program": "our DFT code", "energy_above_hull_meV_per_atom": 0, "magnetic_order_without_4f_moments": "none"}, "notes_on_the_results": {"notes": ["The slab has no gap, because its faces have states of their own or charge passes between them. Moments or a larger reconstruction could open a gap and lower the energy.", "HSE06 was run on a mesh that is coarse for a slab with no gap, so its band edges are less sure.", "The remaining notes are on the crystal's structure and ground state.", "Learned potentials relaxed some other structures of this formula and put them higher, and DFT didn't calculate them, so one may still be lower.", "Without spin–orbit coupling, a narrow gap in r²SCAN of a compound of Sb, Te, Hg or Tl can be too wide as well as too narrow."]}, "run_times": {"this_property": ["The learned potential PET-OMat, first guess at the structure, which DFT may not use (3 atoms): 10 s on 4 vCPUs (AMD EPYC).", "The learned potential PET-OMat, screening and relaxations of candidate slabs, 3 runs (at most 128 atoms): from 21 s (1 face) to 61 s (8 faces) on 16 vCPUs (Intel Xeon), summing to 1.8 min.", "Our DFT code, r²SCAN relaxation in a fixed cell, 10 runs (cell with vacuum): from 13 s (15 atoms, 25 k-points, 5 steps) to 49 s (42 atoms, 36 k-points, 2 steps) on 16 vCPUs (AMD EPYC), summing to 4.8 min.", "Our DFT code, r²SCAN relaxation in a fixed cell (12 atoms, 25 k-points, cell with vacuum, 4 steps): 22 s on 4 vCPUs (Intel Xeon).", "Our DFT code, r²SCAN single point, 14 runs: from 11 s (3 atoms, 490 k-points) to 1.7 min (6 atoms, 1,701 k-points) on 4 vCPUs (Intel Xeon), summing to 11 min.", "Our DFT code, r²SCAN single point, 8 runs (cell with vacuum): from 30 s (18 atoms, 169 k-points) to 85 s (42 atoms, 81 k-points) on 16 vCPUs, summing to 6.7 min.", "Our DFT code, r²SCAN single point with band energies, 3 runs (cell with vacuum): from 57 s (30 atoms, 35 k-points, bands at 26 k-points) to 1.7 min (42 atoms, 81 k-points, bands at 16 k-points) on 16 vCPUs (AMD EPYC), summing to 3.7 min.", "Our DFT code, r²SCAN single point with band energies, 2 runs (3 atoms, bands at 1 k-point): 5 s (6×6×6 k-mesh) and 5 s (7×7×7 k-mesh) on 4 vCPUs (Intel Xeon).", "Our DFT code, HSE06 single point with band energies (3 atoms, 6×6×6 k-mesh, bands at 1 k-point): 18 s on 16 vCPUs (AMD EPYC).", "Our DFT code, HSE06 single point, 4 runs (cell with vacuum): from 3.0 min (12 atoms, 25 k-points) to 88 min (30 atoms, 16 k-points) on 16 vCPUs, summing to 1.8 h.", "Together these used 35 vCPU-hours.", "These runs were for 4 cuts of its faces together."]}}